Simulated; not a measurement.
{"formula": "Cs2VI2Br4", "space_group": "I4/mmm", "property": "electric field gradients and quadrupole couplings", "method": {"name": "r²SCAN+U+rVV10 (U = 1 eV on V)", "program": "dft", "known_error": "In our tests on 74 crystals, none a known magnet or with a U, 83 quadrupole couplings lay typically 10% from the measured ones, but small ones can be far off, and in four salts with nearly degenerate d orbitals Fe's Mössbauer splittings were mostly 1.6 to 3 times too large."}, "notes": ["The gradients are for atoms at rest. Vzz is the tensor's principal value of largest size. A coupling is the size of eQVzz/h, for the isotope's tabulated quadrupole moment Q (Stone, IAEA, INDC(NDS)-0833, 2021).", "Spin–orbit coupling is left out, which can move the gradients at and beside I. In our tests it moved some heavy elements' by next to nothing, and Bi's in Bi₂Se₃ by over half.", "The gradients are those of the magnetic state, whose order, uneven filling of the orbitals or slight distortion can give a site a gradient or an asymmetry that the structure's symmetry forbids. Where it makes a site's atoms differ, the largest is given. An NQR line leaves out the hyperfine field of that order, which would split it.", "The remaining notes are on the crystal's structure and ground state.", "The ground state's two gaps alone don't show whether spin–orbit coupling has inverted the bands.", "In our tests on five chlorides and bromides, the gap in r²SCAN with a U was up to 1.5 eV too narrow.", "With spin–orbit coupling a gap in r²SCAN+U+rVV10 is usually too narrow, unless the bands are inverted, so it needn't be nearer the real one than the gap without.", "r²SCAN+U+rVV10 can choose the wrong magnetic order, or give one to a crystal that really has none.", "A U can give moments to a compound with one d electron that really has none, as it does the metal SrVO₃, and VO₂, whose ions really pair."], "caution": "The crystal's structure or ground state is in some doubt; see the notes after the results.", "structure": {"cell": {"a": 7.772, "c": 10.653}, "sites": [["Cs", "4d", 0, 0.5, 0.25], ["V", "2a", 0, 0, 0], ["I", "4e", 0, 0, 0.2587], ["Br", "8h", 0.2257, 0.2257, 0]], "relaxed_in": "r²SCAN+U+rVV10 (U = 1 eV on V)", "starting_structure": "a calculated one from the Alexandria database"}, "values": {"sites": {"Cs": {"Vzz_1e21_V_per_m2": 2.08, "asymmetry": 0.54, "isotope": "133Cs", "quadrupole_coupling_size_MHz": 0.173, "highest_NQR_line_MHz": 0.036}, "V": {"Vzz_1e21_V_per_m2": 7.87, "asymmetry": 0.16, "isotope": "51V", "quadrupole_coupling_size_MHz": 9.89, "highest_NQR_line_MHz": 2.11}, "I": {"Vzz_1e21_V_per_m2": 40.9, "asymmetry": 0.24, "isotope": "127I", "quadrupole_coupling_size_MHz": 681, "highest_NQR_line_MHz": 202}, "Br": {"Vzz_1e21_V_per_m2": 24.5, "asymmetry": 0.15, "Vzz_axis": "at right angles to c (towards a neighbouring V)", "isotope": "79Br", "quadrupole_coupling_size_MHz": 183, "highest_NQR_line_MHz": 91.7}}}, "ground_state": {"method": "r²SCAN+U+rVV10", "program": "dft", "energy_above_hull_meV_per_atom": 80, "magnetic_order": "ferromagnetic", "kind_of_order_is_decided_in_this_method": false}, "notes_on_the_results": {"notes": ["Among the atoms of Br, Vzz lies along 2 different directions.", "By Löwdin's projections, Br's p orbital along the axis of Vzz holds 1.66 electrons, and the two across it 1.84 each on average. These counts move charge from anions to cations, so they compare only between sites with like neighbours, and to about 0.03 electron. In our tests an imbalance of under 0.2 electron followed the gradient poorly.", "The remaining notes are on the crystal's structure and ground state.", "The magnetic order is undecided, since the lowest states are too close to rank with confidence. The spins lie 7.7 Å or more apart and hardly couple, so they would be paramagnetic at all but the lowest temperatures.", "The gap depends on the order: in r²SCAN+U+rVV10 and on the same k-points, another state, with opposed spins and no net moment, has a gap that is 0.13 eV wider.", "The electrons with a U may settle in several states, and this is the lowest that a search found in this cell."]}, "run_times": {"this_property": ["r²SCAN+U+rVV10 single point with electric field gradients (9 atoms, 128 k-points, spin-polarised): 26 s on 16 vCPUs (Intel Xeon).", "r²SCAN+U+rVV10 single point (9 atoms, 128 k-points, spin-polarised): 27 s on 16 vCPUs (Intel Xeon).", "Together these used 14 vCPU-minutes."]}}